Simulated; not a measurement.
{"material": "C2/m Pt₃Si(11-1) on P6₃mc MoN(11-20)", "family": "joints between two conductors", "design": {"substrate": "MoN", "film": "Pt3Si", "fit": 1}, "method": "One abrupt interface between two stoichiometric slabs in vacuum, at 0 K, with the film strained to the substrate. Each crystal was relaxed beforehand in r²SCAN+rVV10 in VASP. The learned potential PET-MAD ranked its faces and endings, and with D3 chose the arrangement, and but for a ferromagnet set the film's thinning and inner displacements and each slab's far face, which DFT holds as they are. r²SCAN+rVV10 in our DFT code (PAW, 480 eV, dipole correction) relaxed up to 6 Å on each side of the interface, and the same atoms of each slab alone, for up to three pairs of endings. The values are those of the pair with the highest work of separation less what its two cuts cost in the potential.", "check_against_measurements": {"summary": "The works were compared with published values for 30 pairs. The 6 pairs of solid elements, whose values rest on estimated surface energies, were 0.27 J/m² off (root mean square), but the 24 of a metal on a carbide, nitride or boride, mostly measured as liquid drops and then raised by 28% (the median by which the solid metals' calculated surface energies exceed their liquids' measured surface tensions), were 1.3 J/m² too high on average, and their differences hardly beat predicting none (1.15 against 1.26 J/m²). The work functions of 41 faces, nearly all of elements, were 0.31 eV off, and 0.11 eV too low on average. Works between other compounds, and the distance, are unchecked. About a fifth of the library was added after this comparison: most of its magnets, ordered alloys and semimetals, every crystal of over 24 atoms, and those with Pr, Nd or a noble gas.", "properties": {"work of separation": {"bar": "missed, with an error in a change of 1.18 J/m², against a bar of 0.45 and 1.44 for predicting no change", "least_change_taken_as_resolved": "1.45 J/m²"}, "contact potential": {"bar": "missed, with an error in a change of 0.41 eV, against a bar of 0.30 and 0.82 for predicting no change", "least_change_taken_as_resolved": "0.45 eV"}}}, "known_limit": "Where a line on other endings gives only their values, their warnings weren't printed. Such an ending may have a field, charge in its bands, next to no gap or rearranged atoms, as about half of those in a test of junctions did.", "warnings": ["Nothing tests whether the two crystals would react, or whether this interface could be grown. Other faces, endings or oxygen contents can give very different values."], "substrate": {"formula": "MoN", "space_group": "P6_3mc", "lattice_lengths_A": [5.733, 5.733, 5.637], "face": "(11-20)", "cells_in_the_ending": 1, "outer_planes_before_relaxing": "Mo₄N₄, Mo₄N₄ at 1.5 Å, Mo₄N₄ at 3.0 Å", "bare_work_function_eV": 4.12}, "film": {"formula": "Pt3Si", "space_group": "C2/m", "lattice_lengths_A": [7.682, 7.844, 5.382], "face": "(11-1)", "cells_in_the_ending": 1, "outer_planes_before_relaxing": "Pt₂Si, Pt at 0.8 Å, Pt at 2.0 Å, Pt₂Si at 2.7 Å", "bare_work_function_eV": 5.41}, "fit": "2 cells of Pt₃Si(11-1) on 1 of MoN(11-20), with [1-10] along [0001], in 56.0 Å² and 128 atoms; the film is strained by +3.1% and +1.7% in the plane and −2.3% along its normal", "values": {"work_of_separation_J_per_m2": 3.74, "shortest_distance_across_A": 1.79, "contact_potential_eV": 1.3}, "standard_errors": {}, "definitions": {"work_of_separation_J_per_m2": "The energy to part the interface into two relaxed slabs, with the film still strained.", "shortest_distance_across_A": "The shortest distance between an atom of the substrate and one of the film.", "contact_potential_eV": "The film's work function less the substrate's, on the bare faces that join."}, "search": ["the learned potential PET-MAD, with D3's dispersion, relaxed 128 placings of 6 pairs of endings, and has a work of separation of 3.74 J/m² for this one", "MoN ends, before relaxing and in one cell of its face, in Mo₄N₄, Mo₄N₄ at 1.5 Å, Mo₄N₄ at 3.0 Å", "Pt₃Si ends, before relaxing and in one cell of its face, in Pt₂Si, Pt at 0.8 Å, Pt at 2.0 Å, Pt₂Si at 2.7 Å"], "other_endings": ["in the same DFT with MoN ending in Mo₄N₄, Mo₄N₄ at 1.4 Å, Mo₄N₄ at 2.9 Å, which ranks 0.24 J/m² behind: contact potential +1.27 eV and work of separation 3.50 J/m²", "in the same DFT with Pt₃Si ending in Pt, Pt₂Si at 0.7 Å, Pt₂Si at 2.5 Å, which ranks 0.38 J/m² behind: contact potential +1.18 eV and work of separation 3.36 J/m²"], "bonding": "shortest distance across 1.79 Å (Si–N, the film's atom first); contacts within 1.17 times their covalent radii and 0.7 Å of both atoms' shortest: Si–N 3.6 per nm² at 1.79–1.80 Å, Pt–N 3.6 per nm² at 2.03–2.06 Å, Pt–Mo 14.3 per nm² at 2.67–2.92 Å", "structure": {"cell_A": [[5.637, 0.0, 0.0], [0.0, 9.93, 0.0], [0.0, 0.0, 40.32]], "symbols": "Mo Mo Mo Mo N N N N Mo Mo N N N N Mo Mo Mo Mo Mo Mo N N N N Mo Mo N N N N Mo Mo Mo Mo Mo Mo N N N N Mo Mo N N N N Mo Mo Mo Mo Mo Mo N N N N Mo Mo N N N N Mo Mo Mo Mo Mo Mo N N N N Mo Mo N N N N Mo Mo Pt Si Pt Pt Pt Pt Si Pt Pt Si Pt Pt Pt Pt Si Pt Pt Si Pt Pt Pt Pt Si Pt Pt Si Pt Pt Pt Pt Si Pt Pt Si Pt Pt Pt Pt Si Pt Pt Si Pt Pt Pt Pt Si Pt", "substrate_atoms": 80, "positions_from_the_learned_potential_A": [[2.81, 4.91, 7.42], [5.63, 5.02, 7.42], [5.63, 9.92, 7.43], [2.82, 0.0, 7.43], [1.37, 8.41, 7.21], [4.19, 1.51, 7.21], [1.42, 3.44, 7.21], [4.24, 6.48, 7.21], [2.83, 7.45, 8.3], [0.01, 2.47, 8.3], [4.28, 4.1, 8.62], [1.46, 5.82, 8.63], [4.22, 9.06, 8.64], [1.4, 0.86, 8.64], [2.82, 2.51, 8.67], [0.0, 7.42, 8.67], [2.83, 0.03, 10.09], [0.01, 9.9, 10.08], [5.63, 5.07, 10.07], [2.81, 4.86, 10.08], [1.28, 3.29, 10.02], [4.1, 6.63, 10.02], [1.48, 8.26, 10.02], [4.3, 1.67, 10.02], [2.82, 2.52, 11.34], [5.64, 7.41, 11.33], [4.27, 9.11, 11.49], [1.45, 0.82, 11.49], [4.26, 4.14, 11.48], [1.44, 5.79, 11.48], [2.82, 7.51, 11.58], [5.64, 2.42, 11.58], [2.79, 4.97, 12.92], [5.61, 4.97, 12.92], [0.01, 0.13, 12.92], [2.83, 9.8, 12.92], [1.28, 8.28, 12.92], [4.1, 1.66, 12.92], [1.46, 3.31, 12.92], [4.27, 6.62, 12.92], [2.83, 7.51, 14.24], [0.01, 2.42, 14.24], [4.27, 4.14, 14.35], [1.46, 5.79, 14.35], [4.27, 9.1, 14.35], [1.46, 0.83, 14.35], [2.83, 2.55, 14.47], [0.01, 7.38, 14.47], [2.84, 9.82, 15.79], [0.01, 0.1, 15.8], [0.01, 5.12, 15.76], [2.83, 4.82, 15.79], [1.27, 3.32, 15.77], [4.09, 6.61, 15.78], [1.39, 8.28, 15.78], [4.2, 1.64, 15.77], [2.8, 2.59, 17.14], [5.61, 7.34, 17.15], [4.31, 9.07, 17.19], [1.5, 0.85, 17.17], [4.34, 4.12, 17.16], [1.5, 5.83, 17.19], [2.8, 7.57, 17.27], [5.62, 2.36, 17.24], [2.87, 4.83, 18.57], [0.05, 5.1, 18.64], [0.02, 0.14, 18.58], [2.84, 9.81, 18.63], [1.25, 8.29, 18.66], [4.09, 1.62, 18.62], [1.33, 3.34, 18.61], [4.15, 6.61, 18.69], [2.81, 7.63, 19.97], [0.02, 2.31, 19.92], [4.37, 4.06, 19.83], [1.55, 5.74, 20.02], [4.33, 9.11, 20.01], [1.55, 0.89, 19.87], [2.86, 2.66, 20.01], [0.06, 7.23, 20.07], [2.92, 3.83, 33.11], [5.1, 3.18, 32.94], [3.78, 1.17, 32.77], [1.03, 1.4, 32.59], [0.87, 3.91, 31.23], [3.71, 4.27, 30.59], [2.56, 2.08, 30.83], [4.98, 1.68, 30.31], [2.84, 0.47, 28.99], [5.22, 9.9, 28.66], [1.3, 2.8, 28.71], [4.16, 3.11, 28.13], [0.91, 0.72, 26.91], [3.79, 0.98, 26.41], [5.39, 3.81, 26.27], [2.13, 3.21, 26.01], [5.59, 2.11, 24.58], [2.36, 1.65, 24.14], [1.12, 9.49, 24.37], [3.95, 9.65, 23.95], [4.02, 1.9, 22.31], [1.23, 2.9, 22.2], [4.73, 9.62, 21.67], [1.41, 0.1, 21.77], [0.1, 8.8, 33.11], [2.29, 8.15, 32.94], [0.96, 6.14, 32.77], [3.85, 6.36, 32.59], [3.69, 8.88, 31.23], [0.89, 9.24, 30.59], [5.38, 7.05, 30.83], [2.16, 6.65, 30.31], [0.02, 5.43, 28.99], [2.4, 4.93, 28.66], [4.12, 7.77, 28.71], [1.34, 8.08, 28.13], [3.73, 5.68, 26.91], [0.96, 5.91, 26.48], [2.56, 8.87, 26.3], [4.99, 8.25, 26.13], [2.8, 7.09, 24.77], [5.26, 6.64, 24.38], [4.0, 4.51, 24.39], [1.19, 4.92, 23.95], [1.27, 7.38, 22.51], [4.11, 7.32, 22.35], [1.98, 5.19, 21.68], [4.24, 4.6, 21.79]], "relaxed_positions_A": [[2.81, 4.91, 7.42], [5.63, 5.02, 7.42], [5.63, 9.92, 7.43], [2.82, 0.0, 7.43], [1.37, 8.41, 7.21], [4.19, 1.51, 7.21], [1.42, 3.44, 7.21], [4.24, 6.48, 7.21], [2.83, 7.45, 8.3], [0.01, 2.47, 8.3], [4.28, 4.1, 8.62], [1.46, 5.82, 8.63], [4.22, 9.06, 8.64], [1.4, 0.86, 8.64], [2.82, 2.51, 8.67], [0.0, 7.42, 8.67], [2.83, 0.03, 10.09], [0.01, 9.9, 10.08], [5.63, 5.07, 10.07], [2.81, 4.86, 10.08], [1.28, 3.29, 10.02], [4.1, 6.63, 10.02], [1.48, 8.26, 10.02], [4.3, 1.67, 10.02], [2.82, 2.52, 11.34], [5.64, 7.41, 11.33], [4.27, 9.11, 11.49], [1.45, 0.82, 11.49], [4.26, 4.14, 11.48], [1.44, 5.79, 11.48], [2.82, 7.51, 11.58], [5.64, 2.42, 11.58], [2.79, 4.97, 12.92], [5.61, 4.97, 12.92], [0.01, 0.13, 12.92], [2.83, 9.8, 12.92], [1.28, 8.28, 12.92], [4.1, 1.66, 12.92], [1.46, 3.31, 12.92], [4.27, 6.62, 12.92], [2.83, 7.51, 14.24], [0.01, 2.42, 14.24], [4.27, 4.14, 14.35], [1.46, 5.79, 14.35], [4.27, 9.1, 14.35], [1.46, 0.83, 14.35], [2.83, 2.55, 14.47], [0.01, 7.38, 14.47], [2.79, 9.85, 15.74], [-0.03, 0.05, 15.8], [0.01, 5.1, 15.75], [2.83, 4.84, 15.81], [1.28, 3.32, 15.78], [4.09, 6.62, 15.78], [1.4, 8.28, 15.77], [4.23, 1.64, 15.76], [2.84, 2.56, 17.15], [5.65, 7.36, 17.14], [4.28, 9.08, 17.21], [1.51, 0.82, 17.18], [4.35, 4.12, 17.18], [1.48, 5.82, 17.2], [2.83, 7.55, 17.26], [5.66, 2.37, 17.26], [2.85, 4.86, 18.54], [0.03, 5.08, 18.66], [0.03, 0.11, 18.56], [2.85, 9.82, 18.64], [1.26, 8.28, 18.67], [4.12, 1.61, 18.63], [1.33, 3.34, 18.61], [4.15, 6.63, 18.68], [2.83, 7.66, 19.95], [0.04, 2.31, 19.94], [4.35, 4.06, 19.84], [1.58, 5.74, 20.03], [4.34, 9.13, 20.04], [1.53, 0.91, 19.85], [2.88, 2.66, 19.97], [0.07, 7.19, 20.03], [2.93, 3.88, 33.12], [5.12, 3.22, 32.94], [3.79, 1.22, 32.78], [1.05, 1.44, 32.6], [0.88, 3.96, 31.24], [3.72, 4.31, 30.6], [2.57, 2.12, 30.84], [4.99, 1.73, 30.32], [2.86, 0.51, 29.0], [5.23, 9.94, 28.67], [1.31, 2.85, 28.72], [4.17, 3.15, 28.14], [0.92, 0.76, 26.91], [3.8, 1.05, 26.41], [5.4, 3.88, 26.29], [2.15, 3.29, 26.03], [5.62, 2.19, 24.6], [2.41, 1.69, 24.22], [1.12, 9.54, 24.38], [3.96, 9.71, 23.96], [4.05, 1.98, 22.31], [1.28, 2.92, 22.22], [4.73, 9.67, 21.71], [1.37, 0.19, 21.77], [0.12, 8.84, 33.12], [2.3, 8.19, 32.94], [0.98, 6.18, 32.78], [3.86, 6.41, 32.6], [3.7, 8.92, 31.24], [0.9, 9.28, 30.6], [5.39, 7.09, 30.84], [2.17, 6.69, 30.32], [0.04, 5.48, 29.0], [2.41, 4.98, 28.67], [4.13, 7.81, 28.72], [1.35, 8.12, 28.14], [3.74, 5.73, 26.91], [0.98, 5.97, 26.48], [2.58, 8.93, 26.31], [5.0, 8.3, 26.14], [2.81, 7.15, 24.75], [5.27, 6.7, 24.39], [4.01, 4.56, 24.4], [1.22, 4.99, 23.94], [1.33, 7.46, 22.45], [4.15, 7.36, 22.35], [2.03, 5.22, 21.7], [4.3, 4.66, 21.78]], "largest_force_eV_per_A": 0.035}, "run_times": ["structure search with the learned potential PET-MAD and D3 (128 atoms): 553 s on 16 vCPUs (Intel Xeon).", "r²SCAN+rVV10 relaxation of a slab in our DFT code, 7 runs (48 to 128 atoms): 104 to 613 s each on 16 vCPUs (AMD EPYC, Intel Xeon).", "r²SCAN+rVV10 single point of a slab in our DFT code, 7 runs (48 to 128 atoms): 49 to 365 s each on 16 vCPUs (AMD EPYC)."]}